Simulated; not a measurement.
{"material": "amorphous Ta₀.₇Ti₀.₃O₂.₃₅ on monolayer MoS₂", "family": "amorphous insulators on monolayer channels", "design": {"channel": "MoS2", "host": "Ta", "guest": "Ti", "share": 0.3, "nitrogen": 0}, "what": "one periodic stack of amorphous Ta₀.₇Ti₀.₃O₂.₃₅ and monolayer MoS₂, with two interfaces", "formula": "Mo12Ta24Ti10H8O84S24", "method": "A stack is periodic, with one perfect trigonal prismatic sheet of 12 formula units between the two faces of a film of the insulator. The film was melted and quenched alone by the learned potential PET-MAD, with every mass set to 25 u, and four hydrogens on each face, which extra anions balance (two H₂O in an oxide). Restraints kept it within 21 Å, the anions apart, and each hydrogen on an anion near its face. That potential, with D3's dispersion, laid the sheet on the film and set the stack's height. Then r²SCAN+rVV10 relaxed its atoms for up to about eight steps at Γ, and r²SCAN at one other k-point lined up the sheet and the film's middle by the potentials at their atoms. The insulator's edges are medians over 6 cells of the glass alone, which PET-MAD quenched and r²SCAN relaxed. They are from PBE0 with 1/ε∞ of exact exchange, in one snapshot of PET-MAD's zero-point and 300 K vibrations. The sheet is cut from the 2H crystal, as r²SCAN+rVV10 relaxes that. Its edges are the free sheet's in HSE06, each moved as spin–orbit coupling moves r²SCAN's. The code is our DFT code, but for the crystal, the spin–orbit shifts and the glass's ε∞, which are VASP's.", "check_against_measurements": {"summary": "This method failed its check, against 20 barriers for holes by photoemission on MoS₂ and WS₂ of one or more layers. A change of insulator was 1.31 eV off (root mean square), where 0.5 was allowed and predicting no change gives 1.28. The values were 1.0 eV off, and the worst, one each of TiO₂ and ZnO, 2.5 eV. Three changes of channel on silica were 0.95 eV off, against 0.57. Six conduction edges by internal photoemission were from 0.4 eV too low to 1.4 eV too high. These figures are from before hydrogen was tethered to the anions in the melt. The channel's gap, which the barrier for electrons subtracts, is unchecked, as are the density, the permittivity and the bonds.", "properties": {}}, "caveats": ["The barriers rest on the dipoles of the film's faces, which the potential and the assumed amount of hydrogen set, and the standard errors leave that out. The potential feels no long-range field, and nothing keeps a film unpolarised. So a stack's barriers are for the film's middle, between faces whose own can differ by 2 eV. An insulator that is grown on a sheet may meet it quite differently, and its screening of the sheet's gap isn't included.", "A stack has a gap if r²SCAN gives it over 0.3 eV at its one k-point. The others are averaged in, and the mean is unsound if they are the majority.", "By our own rule, a cell is partly crystallised if its cations' strongest Bragg peak is over half a perfect crystal's. Glassy ones have 0.15 to 0.4 of it, and some lie between.", "The hybrid's gaps of these glasses can miss those of real films by about 2 eV either way. Silica's is 9.9 eV against a measured 8.9 (Afanas'ev and Stesmans, 2000).", "The quick quench leaves defects in some films, such as molecules of water, or silicon with under four anions."], "this_stack": {"electron_barrier_ev": 0.492, "hole_barrier_ev": 2.615, "r2scan_gap_at_one_k_point_ev": 1.609}, "mean_of_all_stacks": {"electron_barrier_ev": 0.908, "hole_barrier_ev": 2.202, "percent_with_a_gap": 100.0}, "partly_crystallised": false, "strongest_bragg_peak_of_the_cations": 0.22, "closest_pair_across_without_hydrogen": {"atoms": "S–O", "angstrom": 2.9}, "hydrogens_on_no_anion": 0, "quench_ps": 13.8, "structure_from_learned_potential": {"lattice_angstrom": [[11.0, 0.0, 0.0], [-5.5, 9.526, 0.0], [0.0, 0.0, 26.994]], "sites_fractional": [["Mo", 0.1797, 0.6723, 0.0471], ["S", 0.8467, 0.3382, 0.9891], ["S", 0.8475, 0.34, 0.1045], ["Mo", 0.3466, 0.0056, 0.0466], ["S", 0.0128, 0.6717, 0.9897], ["S", 0.0128, 0.6715, 0.1048], ["Mo", 0.1783, 0.1719, 0.0468], ["S", 0.847, 0.8396, 0.9897], ["S", 0.8463, 0.8389, 0.1046], ["Mo", 0.3463, 0.5068, 0.0471], ["S", 0.0104, 0.1714, 0.9899], ["S", 0.0134, 0.1731, 0.1049], ["Mo", 0.5135, 0.8393, 0.0472], ["S", 0.1791, 0.5053, 0.9893], ["S", 0.1796, 0.506, 0.1049], ["Mo", 0.5137, 0.3389, 0.0462], ["S", 0.179, 0.0049, 0.9895], ["S", 0.1804, 0.0063, 0.1044], ["Mo", 0.6798, 0.6719, 0.0468], ["S", 0.3462, 0.3402, 0.9895], ["S", 0.3463, 0.3393, 0.104], ["Mo", 0.846, 0.0059, 0.0477], ["S", 0.5132, 0.6733, 0.9894], ["S", 0.5135, 0.6727, 0.1047], ["Mo", 0.6803, 0.1721, 0.0472], ["S", 0.3472, 0.8392, 0.9894], ["S", 0.3468, 0.84, 0.1045], ["Mo", 0.8472, 0.5049, 0.0465], ["S", 0.5141, 0.1718, 0.9891], ["S", 0.5119, 0.1724, 0.1036], ["Mo", 0.013, 0.8381, 0.0472], ["S", 0.6805, 0.5057, 0.9887], ["S", 0.6815, 0.505, 0.1035], ["Mo", 0.0126, 0.3387, 0.0471], ["S", 0.6802, 0.0051, 0.9897], ["S", 0.6794, 0.0058, 0.1052], ["O", 0.9526, 0.3845, 0.38], ["Ta", 0.6614, 0.6051, 0.8409], ["O", 0.9552, 0.364, 0.8667], ["O", 0.9838, 0.6532, 0.372], ["Ta", 0.5653, 0.3651, 0.5202], ["Ti", 0.1359, 0.8179, 0.3533], ["Ta", 0.9926, 0.5498, 0.7294], ["Ta", 0.2019, 0.7796, 0.8387], ["O", 0.0027, 0.013, 0.2348], ["O", 0.7957, 0.7135, 0.2189], ["O", 0.4448, 0.1882, 0.5598], ["O", 0.2229, 0.1841, 0.288], ["O", 0.8408, 0.575, 0.7359], ["Ta", 0.8302, 0.263, 0.8214], ["O", 0.8996, 0.0803, 0.5395], ["Ta", 0.742, 0.1741, 0.2468], ["O", 0.339, 0.9781, 0.8275], ["O", 0.3336, 0.7532, 0.6065], ["O", 0.7206, 0.7952, 0.8607], ["O", 0.0964, 0.6633, 0.7871], ["O", 0.3015, 0.6972, 0.8637], ["O", 0.1663, 0.3306, 0.5292], ["O", 0.4183, 0.9795, 0.6795], ["O", 0.6099, 0.9894, 0.2632], ["Ta", 0.8814, 0.4802, 0.3352], ["Ti", 0.935, 0.8527, 0.2654], ["O", 0.602, 0.4581, 0.7898], ["O", 0.5385, 0.3585, 0.288], ["O", 0.9295, 0.307, 0.5841], ["O", 0.662, 0.1933, 0.6449], ["O", 0.7491, 0.8322, 0.4121], ["O", 0.9558, 0.0987, 0.6413], ["O", 0.0316, 0.9485, 0.686], ["Ti", 0.3815, 0.1828, 0.2896], ["Ti", 0.2559, 0.4266, 0.6962], ["O", 0.9805, 0.9397, 0.8055], ["O", 0.1589, 0.1836, 0.8942], ["Ta", 0.2534, 0.1553, 0.4191], ["O", 0.1913, 0.3344, 0.6339], ["O", 0.68, 0.5139, 0.4709], ["Ta", 0.2627, 0.837, 0.649], ["Ta", 0.6369, 0.5356, 0.2601], ["O", 0.4024, 0.1803, 0.2184], ["O", 0.511, 0.1773, 0.7516], ["O", 0.1836, 0.4429, 0.4366], ["O", 0.408, 0.2347, 0.3712], ["Ta", 0.8115, 0.912, 0.8028], ["O", 0.779, 0.2951, 0.2986], ["O", 0.18, 0.3901, 0.238], ["O", 0.5437, 0.4743, 0.1979], ["O", 0.6106, 0.3913, 0.682], ["O", 0.6962, 0.7086, 0.7761], ["O", 0.1752, 0.245, 0.7207], ["O", 0.4029, 0.0267, 0.3015], ["O", 0.3371, 0.1674, 0.6629], ["O", 0.2876, 0.6194, 0.5175], ["O", 0.4873, 0.6442, 0.4662], ["O", 0.8202, 0.0877, 0.8204], ["O", 0.8044, 0.5868, 0.8691], ["O", 0.6466, 0.2255, 0.8388], ["O", 0.217, 0.4249, 0.8491], ["O", 0.0415, 0.5264, 0.2894], ["O", 0.9045, 0.1884, 0.2236], ["Ta", 0.2631, 0.048, 0.5489], ["O", 0.1838, 0.9719, 0.393], ["O", 0.1569, 0.5026, 0.7141], ["O", 0.7584, 0.777, 0.5156], ["O", 0.1885, 0.9116, 0.6059], ["O", 0.5258, 0.2548, 0.4628], ["O", 0.1249, 0.725, 0.6922], ["O", 0.344, 0.7215, 0.2591], ["O", 0.5688, 0.6326, 0.2938], ["O", 0.153, 0.1164, 0.585], ["Ti", 0.5638, 0.3832, 0.4061], ["O", 0.4871, 0.5054, 0.8738], ["O", 0.0841, 0.848, 0.2927], ["Ta", 0.3165, 0.3259, 0.8603], ["Ta", 0.8071, 0.3508, 0.6136], ["Ti", 0.0717, 0.2033, 0.2593], ["O", 0.0794, 0.7663, 0.8834], ["Ta", 0.4565, 0.1735, 0.8224], ["Ta", 0.3094, 0.4671, 0.487], ["Ti", 0.2051, 0.5366, 0.2754], ["O", 0.6065, 0.5761, 0.3884], ["O", 0.2146, 0.0863, 0.487], ["Ta", 0.4371, 0.8721, 0.3034], ["Ta", 0.7376, 0.913, 0.549], ["O", 0.2812, 0.7863, 0.3495], ["O", 0.0089, 0.2215, 0.3177], ["O", 0.8976, 0.3644, 0.7621], ["O", 0.7212, 0.8754, 0.6155], ["O", 0.7222, 0.409, 0.5651], ["O", 0.3653, 0.3577, 0.4437], ["O", 0.4289, 0.2372, 0.8835], ["Ta", 0.0973, 0.3476, 0.3748], ["Ti", 0.3725, 0.7925, 0.5394], ["O", 0.7878, 0.9533, 0.7311], ["Ta", 0.6631, 0.6775, 0.4534], ["Ta", 0.1478, 0.1395, 0.663], ["Ta", 0.6409, 0.5493, 0.7241], ["Ta", 0.5094, 0.1907, 0.6845], ["Ta", 0.8429, 0.9073, 0.6741], ["O", 0.2416, 0.484, 0.3359], ["O", 0.298, 0.9015, 0.5232], ["Ti", 0.0505, 0.2294, 0.5772], ["O", 0.4556, 0.443, 0.5336], ["O", 0.5541, 0.8392, 0.3466], ["O", 0.7452, 0.7091, 0.6797], ["O", 0.3335, 0.2485, 0.8011], ["O", 0.4529, 0.5143, 0.7103], ["Ti", 0.6627, 0.7585, 0.349], ["O", 0.9186, 0.4773, 0.6597], ["O", 0.1105, 0.1864, 0.4014], ["O", 0.5685, 0.9018, 0.5309], ["O", 0.6582, 0.2326, 0.1992], ["O", 0.8095, 0.5712, 0.2904], ["O", 0.8238, 0.854, 0.3145], ["O", 0.712, 0.3989, 0.3768], ["H", 0.7744, 0.7466, 0.1887], ["H", 0.3235, 0.1093, 0.2002], ["H", 0.5584, 0.2103, 0.2033], ["H", 0.4769, 0.3741, 0.1945], ["H", 0.2828, 0.5996, 0.8607], ["H", 0.1176, 0.3987, 0.8558], ["H", 0.9049, 0.6521, 0.8772], ["H", 0.1552, 0.1008, 0.9079]]}, "structure_after_r2scan": {"lattice_angstrom": [[11.0, 0.0, 0.0], [-5.5, 9.526, 0.0], [0.0, 0.0, 26.994]], "sites_fractional": [["Mo", 0.1678, 0.6655, 0.0423], ["S", 0.8339, 0.3307, 0.9842], ["S", 0.8361, 0.3328, 0.1001], ["Mo", 0.3345, 0.9986, 0.0422], ["S", 0.0009, 0.6645, 0.9846], ["S", 0.0005, 0.6644, 0.1002], ["Mo", 0.1666, 0.1648, 0.0412], ["S", 0.8352, 0.8323, 0.9842], ["S", 0.8332, 0.8303, 0.0999], ["Mo", 0.3345, 0.4999, 0.0414], ["S", 0.9986, 0.1646, 0.9841], ["S", 0.0022, 0.1657, 0.0999], ["Mo", 0.5013, 0.8322, 0.0423], ["S", 0.1668, 0.4997, 0.9841], ["S", 0.1685, 0.4989, 0.0999], ["Mo", 0.5014, 0.3317, 0.0408], ["S", 0.1673, 0.997, 0.9842], ["S", 0.1678, 0.9996, 0.0998], ["Mo", 0.6672, 0.6644, 0.0414], ["S", 0.3334, 0.3331, 0.983], ["S", 0.3343, 0.3319, 0.0985], ["Mo", 0.8344, 0.9986, 0.0425], ["S", 0.5014, 0.6671, 0.9838], ["S", 0.5011, 0.6646, 0.0997], ["Mo", 0.6685, 0.1652, 0.0428], ["S", 0.3346, 0.8324, 0.9844], ["S", 0.3346, 0.8323, 0.1003], ["Mo", 0.8346, 0.498, 0.0417], ["S", 0.503, 0.1632, 0.9846], ["S", 0.5005, 0.1662, 0.0994], ["Mo", 0.001, 0.8311, 0.0423], ["S", 0.6686, 0.4983, 0.9833], ["S", 0.6681, 0.4975, 0.0986], ["Mo", 0.0014, 0.332, 0.042], ["S", 0.6682, 0.999, 0.9846], ["S", 0.668, 0.9984, 0.1006], ["O", 0.9537, 0.3856, 0.3811], ["Ta", 0.6671, 0.6059, 0.8431], ["O", 0.9585, 0.3577, 0.8732], ["O", 0.9827, 0.655, 0.3717], ["Ta", 0.5731, 0.3714, 0.5216], ["Ti", 0.1348, 0.8197, 0.353], ["Ta", 0.0003, 0.555, 0.7327], ["Ta", 0.2102, 0.7925, 0.8404], ["O", 0.0078, 0.0174, 0.2346], ["O", 0.7979, 0.7144, 0.219], ["O", 0.4504, 0.1943, 0.5609], ["O", 0.2225, 0.186, 0.2903], ["O", 0.8498, 0.5815, 0.7387], ["Ta", 0.8377, 0.2668, 0.8257], ["O", 0.9092, 0.0835, 0.5411], ["Ta", 0.742, 0.1752, 0.2467], ["O", 0.3499, 0.9901, 0.8286], ["O", 0.3445, 0.7621, 0.6079], ["O", 0.7253, 0.7969, 0.8616], ["O", 0.109, 0.6774, 0.7874], ["O", 0.3015, 0.7045, 0.8676], ["O", 0.1724, 0.3378, 0.5318], ["O", 0.4203, 0.9826, 0.6829], ["O", 0.6086, 0.993, 0.2651], ["Ta", 0.8828, 0.4799, 0.3356], ["Ti", 0.9367, 0.856, 0.2642], ["O", 0.6108, 0.4586, 0.791], ["O", 0.5378, 0.3603, 0.2899], ["O", 0.9325, 0.308, 0.5871], ["O", 0.6651, 0.1931, 0.6462], ["O", 0.7507, 0.831, 0.4105], ["O", 0.9628, 0.1005, 0.6428], ["O", 0.0391, 0.9537, 0.689], ["Ti", 0.3813, 0.1842, 0.2905], ["Ti", 0.2638, 0.431, 0.6983], ["O", 0.982, 0.9433, 0.8047], ["O", 0.1483, 0.1565, 0.8888], ["Ta", 0.2534, 0.1559, 0.4201], ["O", 0.1955, 0.3382, 0.6365], ["O", 0.684, 0.5169, 0.4702], ["Ta", 0.2687, 0.8412, 0.6503], ["Ta", 0.6387, 0.5346, 0.2596], ["O", 0.402, 0.1815, 0.2194], ["O", 0.5163, 0.1851, 0.7541], ["O", 0.1831, 0.4436, 0.4383], ["O", 0.4093, 0.233, 0.373], ["Ta", 0.8121, 0.9131, 0.8036], ["O", 0.7798, 0.2968, 0.2985], ["O", 0.1831, 0.3927, 0.2394], ["O", 0.5471, 0.4684, 0.1979], ["O", 0.6204, 0.3949, 0.6832], ["O", 0.6961, 0.708, 0.7776], ["O", 0.183, 0.2494, 0.7229], ["O", 0.3973, 0.0251, 0.3028], ["O", 0.3454, 0.1754, 0.6647], ["O", 0.2955, 0.6258, 0.5185], ["O", 0.4879, 0.646, 0.4642], ["O", 0.8199, 0.0881, 0.8209], ["O", 0.8129, 0.5908, 0.8708], ["O", 0.656, 0.2358, 0.842], ["O", 0.2242, 0.4294, 0.8673], ["O", 0.0437, 0.527, 0.2904], ["O", 0.905, 0.1875, 0.225], ["Ta", 0.2689, 0.0537, 0.5505], ["O", 0.1805, 0.9722, 0.3936], ["O", 0.1689, 0.5094, 0.7175], ["O", 0.7601, 0.7798, 0.5141], ["O", 0.1954, 0.9193, 0.6081], ["O", 0.5286, 0.2588, 0.4644], ["O", 0.1283, 0.7225, 0.6911], ["O", 0.3444, 0.723, 0.2597], ["O", 0.5695, 0.6325, 0.2927], ["O", 0.1633, 0.1253, 0.5872], ["Ti", 0.5658, 0.3843, 0.407], ["O", 0.4974, 0.5044, 0.8765], ["O", 0.0834, 0.8472, 0.2921], ["Ta", 0.3168, 0.3203, 0.8713], ["Ta", 0.8104, 0.3535, 0.6165], ["Ti", 0.0721, 0.2059, 0.2602], ["O", 0.0819, 0.7822, 0.8817], ["Ta", 0.4668, 0.1862, 0.8261], ["Ta", 0.3124, 0.4712, 0.4875], ["Ti", 0.208, 0.538, 0.2772], ["O", 0.6051, 0.5745, 0.3877], ["O", 0.2186, 0.0887, 0.4883], ["Ta", 0.4352, 0.8722, 0.3042], ["Ta", 0.7458, 0.9164, 0.5496], ["O", 0.2789, 0.7852, 0.3505], ["O", 0.0086, 0.2219, 0.319], ["O", 0.9114, 0.3752, 0.7677], ["O", 0.7323, 0.8732, 0.6155], ["O", 0.7283, 0.4139, 0.5668], ["O", 0.3649, 0.3588, 0.4441], ["O", 0.4346, 0.235, 0.8894], ["Ta", 0.0987, 0.3492, 0.3755], ["Ti", 0.3808, 0.799, 0.541], ["O", 0.786, 0.9513, 0.7313], ["Ta", 0.6642, 0.6786, 0.4525], ["Ta", 0.1546, 0.1432, 0.6653], ["Ta", 0.6474, 0.5507, 0.7262], ["Ta", 0.5151, 0.1934, 0.687], ["Ta", 0.8487, 0.9072, 0.6758], ["O", 0.2461, 0.4863, 0.3381], ["O", 0.3062, 0.9076, 0.5254], ["Ti", 0.0555, 0.2338, 0.5797], ["O", 0.4625, 0.4489, 0.5336], ["O", 0.5508, 0.836, 0.3472], ["O", 0.7548, 0.71, 0.6815], ["O", 0.3446, 0.2657, 0.8086], ["O", 0.4604, 0.5172, 0.7119], ["Ti", 0.6622, 0.7576, 0.3474], ["O", 0.9215, 0.473, 0.6642], ["O", 0.1107, 0.1881, 0.4028], ["O", 0.5763, 0.9067, 0.5329], ["O", 0.6609, 0.2332, 0.198], ["O", 0.8094, 0.5665, 0.2902], ["O", 0.8242, 0.856, 0.3132], ["O", 0.714, 0.3988, 0.378], ["H", 0.7809, 0.741, 0.1866], ["H", 0.3221, 0.1121, 0.2009], ["H", 0.5613, 0.2102, 0.2008], ["H", 0.48, 0.3677, 0.1948], ["H", 0.2808, 0.6059, 0.8702], ["H", 0.1221, 0.3959, 0.872], ["H", 0.9137, 0.6622, 0.8772], ["H", 0.1156, 0.0571, 0.8897]]}, "definitions": "The barrier for holes is the channel's valence edge less the insulator's, and that for electrons is the insulator's conduction edge less the channel's. By our own rule, the glass's valence edge passes over one filled level for every 20 anions, which in oxides usually puts it 0.2 to 0.7 eV under the highest, and with nitrogen can put it further. Its conduction edge passes over up to as many empty levels that are spread over fewer than ten atoms.", "run_times": ["r²SCAN and HSE06 on the channel in our DFT code, 2 runs (3 to 12 atoms): 8 to 30 s each on 16 vCPUs (AMD EPYC, Intel Xeon).", "melt, quench and vibrations of the glass with PET-MAD, 6 runs (97 atoms): 1,392 to 2,177 s each on 4 vCPUs (AMD EPYC).", "r²SCAN relaxation of the glass in our DFT code, 6 runs (97 atoms): 193 to 1,051 s each on 16 vCPUs (AMD EPYC, Intel Xeon).", "levels of the glass in our DFT code, once with HSE06 and twice with dielectric-dependent PBE0, 6 runs (97 atoms): 262 to 552 s each on 16 vCPUs (AMD EPYC, Intel Xeon).", "melt and quench of the film with PET-MAD, 16 runs (126 atoms): 960 to 2,723 s each on 4 vCPUs (AMD EPYC, Intel Xeon).", "relaxation of the sheet on the film with PET-MAD and D3, 16 runs (162 atoms): 347 to 624 s each on 4 vCPUs (AMD EPYC).", "r²SCAN+rVV10 relaxation of the stack in our DFT code, 16 runs (162 atoms): 69 to 230 s each on 16 vCPUs (AMD EPYC, Intel Xeon)."]}